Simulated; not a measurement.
{"series": "Reduction of Mo(IV) with n × fluoride, at a net charge of −1, to Mo(III), with a proton for each electron", "what_changes": "the number of ligands, n", "about": "These values are gathered from the members' own records, and the series may have further members that aren't given here. A pair of members is compared in the methods that have both. The methods disagree on it if two put it in opposite orders, each by more than any stated margin, and it's otherwise too close to tell if one is within that margin. Signs are counted likewise. A percentage is null where the mean size is within the margin. Agreement between methods doesn't show that they're right.", "quantities": [{"quantity": "standard potential against the hydrogen electrode, in V, with 12 outer waters", "methods_and_checks": ["Single points in def2-TZVPD and SMD water, with any CCSD(T) in a local approximation (DLPNO) and near its basis limit, on B3LYP-D4's structures and vibrations of the lowest forms that a learned potential proposed, at 25 °C. Any CCSD(T) has ωB97M-V's outer waters. All methods share their arrangements, which scatter by about 6 kJ/mol a solute, so small differences between members may be chance. Against 76 potentials that were measured, or follow from measured constants, ωB97M-V's values with 12 outer waters were 0.20 V off on average (34% of their mean size), with a mean error of +0.12. The other methods' average misses were: PBE0-D3(BJ) 0.19, r²SCAN-D4 0.31, CCSD(T) 0.08 (on 12). Between like-charged cases that differ only in the ion or the ligand, the 104 changes were off by 35% of their measured mean size, and 96% of the 83 of 0.2 V or more had the right sign. Within one oxidation state, the 46 changes were off by 14% of their measured mean size, and 100% of the 35 of 0.2 V or more had the right sign. The check of ωB97M-V, whose marks were 0.3 V, 50% and 85%, was passed."], "members": [{"member": "n = 1", "note": "[MoF(OH)₄(H₂O)]⁻ + H⁺ + e⁻ ⇌ [MoF(OH)₃(H₂O)₂]⁻.", "ωB97M-V": 0.03, "PBE0-D3(BJ)": -0.04, "r²SCAN-D4": -0.28}, {"member": "n = 2", "note": "[MoF₂(OH)₃(H₂O)]⁻ + H⁺ + e⁻ ⇌ [MoF₂(OH)₂(H₂O)₂]⁻.", "ωB97M-V": -0.02, "PBE0-D3(BJ)": -0.05, "r²SCAN-D4": -0.33}, {"member": "n = 3", "note": "[MoF₃(OH)₂(H₂O)]⁻ + H⁺ + e⁻ ⇌ [MoF₃(OH)(H₂O)₂]⁻.", "ωB97M-V": 0.3, "PBE0-D3(BJ)": 0.2, "r²SCAN-D4": -0.05}], "agreement": {"margin": 0.05, "all methods": {"on_each_member's_sign": {"agree": 0, "disagree": 0, "too_close_to_tell": 3}, "on_each_pair's_order": {"agree": 2, "disagree": 0, "too_close_to_tell": 1}}, "PBE0-D3(BJ) against ωB97M-V": {"on_each_member's_sign": {"agree": 1, "disagree": 0, "too_close_to_tell": 2}, "on_each_pair's_order": {"agree": 2, "disagree": 0, "too_close_to_tell": 1}, "mean_difference": -0.0667, "mean_absolute_difference_as_percent_of_the_mean_size": 57.1, "mean_absolute_difference_in_changes_between_members_as_percent_of_their_mean_size": 21.9}, "r²SCAN-D4 against ωB97M-V": {"on_each_member's_sign": {"agree": 0, "disagree": 0, "too_close_to_tell": 3}, "on_each_pair's_order": {"agree": 2, "disagree": 0, "too_close_to_tell": 1}, "mean_difference": -0.323, "mean_absolute_difference_as_percent_of_the_mean_size": 277.1, "mean_absolute_difference_in_changes_between_members_as_percent_of_their_mean_size": 12.5}}}, {"quantity": "standard potential against the hydrogen electrode, in V, with no outer waters", "methods_and_checks": ["Single points in def2-TZVPD and SMD water, with any CCSD(T) in a local approximation (DLPNO) and near its basis limit, on B3LYP-D4's structures and vibrations of the lowest forms that a learned potential proposed, at 25 °C. Each species' form was chosen by ωB97M-V, allowing for outer waters, and so needn't be its lowest without them, or in another method. Against 76 potentials that were measured, or follow from measured constants, ωB97M-V's values with no outer waters were 0.47 V off on average (83% of their mean size), with a mean error of +0.43. The other methods' average misses were: PBE0-D3(BJ) 0.36, r²SCAN-D4 0.27, LC-ωPBE-D3(BJ) 0.44, CCSD(T) 0.29 (on 12). Between like-charged cases that differ only in the ion or the ligand, the 104 changes were off by 29% of their measured mean size, and 99% of the 83 of 0.2 V or more had the right sign. Within one oxidation state, the 46 changes were off by 18% of their measured mean size, and 100% of the 35 of 0.2 V or more had the right sign. The check of ωB97M-V, whose marks were 0.3 V, 50% and 85%, was missed."], "members": [{"member": "n = 1", "note": "[MoF(OH)₄(H₂O)]⁻ + H⁺ + e⁻ ⇌ [MoF(OH)₃(H₂O)₂]⁻.", "ωB97M-V": -0.49, "PBE0-D3(BJ)": -0.61, "r²SCAN-D4": -0.89, "LC-ωPBE-D3(BJ)": -0.45}, {"member": "n = 2", "note": "[MoF₂(OH)₃(H₂O)]⁻ + H⁺ + e⁻ ⇌ [MoF₂(OH)₂(H₂O)₂]⁻.", "ωB97M-V": -0.45, "PBE0-D3(BJ)": -0.57, "r²SCAN-D4": -0.85, "LC-ωPBE-D3(BJ)": -0.4}, {"member": "n = 3", "note": "[MoF₃(OH)₂(H₂O)]⁻ + H⁺ + e⁻ ⇌ [MoF₃(OH)(H₂O)₂]⁻.", "ωB97M-V": -0.36, "PBE0-D3(BJ)": -0.47, "r²SCAN-D4": -0.76, "LC-ωPBE-D3(BJ)": -0.31}], "agreement": {"margin": 0.05, "all methods": {"on_each_member's_sign": {"agree": 3, "disagree": 0}, "on_each_pair's_order": {"agree": 2, "disagree": 0, "too_close_to_tell": 1}}, "PBE0-D3(BJ) against ωB97M-V": {"on_each_member's_sign": {"agree": 3, "disagree": 0}, "on_each_pair's_order": {"agree": 2, "disagree": 0, "too_close_to_tell": 1}, "mean_difference": -0.117, "mean_absolute_difference_as_percent_of_the_mean_size": 26.9, "mean_absolute_difference_in_changes_between_members_as_percent_of_their_mean_size": 7.7}, "r²SCAN-D4 against ωB97M-V": {"on_each_member's_sign": {"agree": 3, "disagree": 0}, "on_each_pair's_order": {"agree": 2, "disagree": 0, "too_close_to_tell": 1}, "mean_difference": -0.4, "mean_absolute_difference_as_percent_of_the_mean_size": 92.3, "mean_absolute_difference_in_changes_between_members_as_percent_of_their_mean_size": 0.0}, "LC-ωPBE-D3(BJ) against ωB97M-V": {"on_each_member's_sign": {"agree": 3, "disagree": 0}, "on_each_pair's_order": {"agree": 2, "disagree": 0, "too_close_to_tell": 1}, "mean_difference": 0.0467, "mean_absolute_difference_as_percent_of_the_mean_size": 10.8, "mean_absolute_difference_in_changes_between_members_as_percent_of_their_mean_size": 7.7}}}]}